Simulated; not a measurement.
{"material": "amorphous SiO₂/largely crystalline HfO₂ with an oxide layer of 75% B and 25% P", "family": "dipole layers between amorphous silica and largely crystalline hafnia", "design": {"dopant": "P", "codopant": "B", "share": 75}, "added_cations_1e14_per_cm2": {"B": 5.44, "P": 1.81}, "method": "Learned potentials made this structure. NEP89 quenched the two films, and PET-MAD relaxed them, and then, with every mass set to 25 u, melted the middle of the stack at 5000 K, held it at 3200 K for 4.5 ps, cooled it to 1400 K in 9 ps and then to 100 K, and relaxed it. r²SCAN at 500 eV (PAW, Γ point, dipole correction) then relaxed it for up to 12 steps, towards 0.12 eV/Å. Atoms tagged 0 stayed where the potentials put them, and those tagged 2 moved as one body. The undoped stacks' and crystalline oxides' values were calculated beforehand in the DFT code, with the same PAW files. A threshold shift is the vacuum step of a blank, which is the same stack with a layer of HfO₂, less this stack's. In trials with P alone, no chain of bonds joined the silica to the hafnia in 3 of 16 cells. The shift of such a cell is that of two separate faces with the oxide between them, and not of a bonded gate stack.", "check_against_measurements": "This method missed its check: for six elements, differences between mean shifts were 0.32 V off, where 0.25 was allowed and predicting no change gives 0.44. That supports a large change's direction, and not its size. The other quantities are unchecked. No measured shift was compared for B. No measured shift was compared for P.", "limits": "There is no silicon channel, gate metal or fixed charge, and the layer was put at the interface by hand. The potentials have no explicit long-range electrostatics. PET-MAD's energies favour large dipoles more than r²SCAN's do, so it probably exaggerates differences between layers. The slab's free faces can set its gap. The melt's height is fixed by an assumed volume for each oxide, which the added thickness mostly repeats.", "note": "This is one small glass. Its step scatters from glass to glass by 0.6 to 1.2 V, depending on the layer, so only the mean of many is a prediction. A state's shares are as the DFT code divides it among the atoms, and another division would give other shares.", "zero_of_the_shifts": "The blank only adds HfO₂ to HfO₂, which should shift nothing, yet its vacuum step lies 0.26 ± 0.05 V from that of the stack with no layer, for an unknown cause. So the zero of these shifts is unsure by about that much, and those from the blank were mostly more negative than the measured ones.", "threshold_shift_of_all_cells_V": {"mean": -0.31, "standard_error": 0.099, "cells": 124, "mean_from_the_stack_with_no_layer": -0.061}, "r2SCAN": {"vacuum_step_hafnia_less_silica_eV": -1.21, "slab_gap_eV": 3.291, "highest_filled_state_shares": {"O": 0.93, "Si": 0.0, "Hf": 0.04, "P": 0.0, "B": 0.02}, "lowest_empty_state_shares": {"O": 0.41, "Si": 0.0, "Hf": 0.59, "P": 0.01, "B": 0.0}, "threshold_shift_V": -0.218, "largest_force_left_eV_per_angstrom": 0.065, "dopants": {"B": {"effective_coordination_number": 3.07, "oxygen_bond_angstrom": 1.386, "share_of_its_oxygens_on_Si": 0.06, "share_of_its_oxygens_on_Hf": 0.76}, "P": {"effective_coordination_number": 3.88, "oxygen_bond_angstrom": 1.536, "share_of_its_oxygens_on_Si": 0.0, "share_of_its_oxygens_on_Hf": 0.62}}, "Si_O_Si_bridges": 46, "oxygens_on_one_Si": 3, "O_O_bonds": 0}, "structure_from_the_learned_potentials": {"cell_angstrom": [10.5, 10.5, 29.0], "elements": "O Si Si Si O O O Si O O O Si Si O Si O Si Si Si O Si O O Si O O O Si Si O O O O O Si O O Si O O Si O O O O Si O O Si O O O O Si O Si O O O Si Si O O Si O O O O O O O O O O O O O O O Hf O O O Hf O O O Hf O O Hf O Hf O O O O Hf O O O Hf O O Hf O O Hf Hf Hf O O O Hf O Hf O O O O O Hf Hf Hf Hf O O O Hf Hf O O Hf O O O Hf Hf Hf O Hf O O O O P O B P O O O O B O O B O B O O B O O B O", "tags": "0011110000011011100100011010011000111010011111001101010011111000110111101221211111121212122121112112222112212112212122121212211112221222112122211111111111111111111111", "positions_angstrom": [[3.377, 3.662, 5.853], [4.443, 4.417, 6.837], [7.02, 6.438, 9.1], [4.321, 1.963, 11.625], [7.739, 6.875, 12.379], [1.573, 6.609, 11.915], [4.053, 10.207, 8.302], [3.452, 9.07, 7.299], [10.32, 10.194, 5.667], [0.429, 7.787, 6.95], [9.6, 4.135, 7.165], [3.45, 9.249, 12.006], [4.892, 0.137, 9.6], [0.727, 4.237, 5.21], [5.45, 4.936, 11.627], [4.341, 1.58, 10.028], [0.873, 7.969, 11.28], [1.226, 7.245, 8.299], [0.24, 4.218, 8.283], [4.16, 5.402, 12.529], [5.361, 7.169, 6.782], [0.87, 9.965, 8.122], [9.397, 2.346, 5.176], [8.342, 8.015, 11.389], [0.91, 1.197, 9.915], [4.699, 8.564, 6.395], [8.303, 1.861, 10.883], [9.644, 3.925, 5.578], [10.428, 0.563, 8.797], [1.854, 9.223, 11.598], [9.118, 10.398, 9.428], [4.219, 6.012, 6.714], [7.773, 5.666, 7.809], [6.551, 6.678, 5.79], [1.487, 2.231, 11.012], [4.619, 3.622, 10.976], [9.957, 3.648, 9.584], [0.819, 9.331, 6.622], [5.327, 1.494, 12.717], [2.749, 7.837, 8.137], [1.814, 3.294, 6.056], [8.089, 7.363, 9.892], [2.721, 1.834, 11.985], [3.732, 9.978, 13.363], [6.525, 4.543, 12.703], [3.16, 6.37, 11.701], [6.019, 4.172, 6.445], [0.948, 5.666, 8.395], [7.881, 0.319, 10.384], [6.511, 0.294, 9.5], [9.992, 1.498, 7.544], [9.892, 8.16, 11.847], [1.41, 1.772, 5.646], [3.481, 4.194, 9.796], [2.364, 9.515, 6.171], [7.235, 5.285, 6.3], [3.931, 7.716, 11.979], [2.102, 3.503, 10.182], [0.674, 7.795, 9.698], [9.371, 3.128, 11.024], [7.948, 5.312, 12.797], [4.112, 3.984, 8.362], [5.928, 7.349, 8.309], [10.37, 1.303, 5.962], [6.18, 5.568, 10.268], [0.185, 2.653, 11.87], [1.483, 3.366, 7.654], [7.746, 9.547, 11.421], [4.45, 9.73, 10.825], [8.837, 4.471, 11.728], [3.353, 5.761, 10.172], [8.346, 4.826, 5.183], [9.011, 9.169, 19.403], [3.452, 5.358, 22.006], [10.451, 0.108, 22.003], [8.922, 10.234, 16.21], [6.95, 7.886, 21.816], [8.59, 3.991, 19.694], [4.991, 6.487, 16.209], [3.606, 8.365, 19.693], [7.037, 6.629, 18.217], [1.649, 1.416, 20.196], [3.172, 7.896, 15.551], [10.452, 3.884, 23.392], [1.56, 8.908, 18.98], [8.7, 2.591, 23.763], [8.619, 1.387, 20.049], [1.701, 1.221, 22.286], [3.584, 1.449, 18.048], [5.2, 7.843, 23.772], [3.452, 3.883, 23.389], [6.855, 9.597, 18.176], [5.203, 1.22, 22.286], [1.81, 6.722, 20.289], [5.15, 6.792, 19.935], [8.04, 4.29, 16.585], [3.45, 2.632, 21.803], [8.494, 0.096, 18.043], [5.236, 1.925, 20.149], [1.705, 5.031, 23.823], [3.451, 0.105, 22.0], [8.701, 6.476, 22.303], [1.7, 2.59, 23.757], [0.082, 6.375, 18.495], [1.968, 5.466, 18.679], [8.702, 10.287, 23.82], [10.452, 5.36, 22.011], [6.894, 8.232, 19.625], [10.45, 9.14, 23.399], [2.026, 8.711, 16.884], [10.249, 3.783, 17.853], [5.201, 2.59, 23.758], [10.444, 2.636, 21.805], [8.753, 5.552, 18.416], [5.202, 5.03, 23.822], [0.025, 7.93, 19.773], [10.442, 7.887, 21.817], [8.699, 7.844, 23.778], [8.406, 5.188, 14.288], [6.95, 2.634, 21.804], [8.667, 8.172, 15.113], [8.701, 1.224, 22.289], [7.056, 2.67, 19.713], [5.204, 6.472, 22.3], [6.953, 3.883, 23.391], [3.27, 6.972, 18.14], [5.246, 9.281, 20.184], [1.537, 3.835, 19.755], [5.383, 10.418, 14.438], [3.451, 9.139, 23.395], [6.953, 5.359, 22.008], [1.702, 10.286, 23.817], [10.494, 2.531, 19.642], [5.2, 10.286, 23.818], [1.699, 7.844, 23.77], [8.703, 5.032, 23.824], [5.112, 5.844, 18.025], [3.338, 2.56, 19.618], [6.952, 9.138, 23.398], [3.783, 4.425, 18.801], [1.702, 6.473, 22.3], [6.952, 0.106, 22.003], [3.449, 7.884, 21.815], [8.679, 6.726, 20.173], [5.382, 8.484, 14.951], [6.943, 3.186, 16.809], [6.22, 2.754, 15.624], [0.852, 1.11, 16.948], [0.578, 3.767, 16.537], [3.761, 9.57, 17.888], [1.123, 2.344, 16.298], [0.264, 7.97, 16.303], [10.153, 4.118, 15.375], [9.586, 7.501, 15.866], [6.194, 3.893, 18.04], [4.623, 0.458, 16.155], [4.53, 7.628, 15.537], [7.381, 10.118, 14.422], [8.298, 9.52, 15.202], [10.489, 1.147, 18.047], [1.464, 0.054, 16.458], [8.958, 4.985, 15.514], [7.57, 2.027, 17.71], [1.721, 4.742, 16.717], [4.03, 0.338, 17.367], [9.233, 6.182, 16.29]]}, "structure_after_r2SCAN": {"cell_angstrom": [10.5, 10.5, 29.0], "elements": "O Si Si Si O O O Si O O O Si Si O Si O Si Si Si O Si O O Si O O O Si Si O O O O O Si O O Si O O Si O O O O Si O O Si O O O O Si O Si O O O Si Si O O Si O O O O O O O O O O O O O O O Hf O O O Hf O O O Hf O O Hf O Hf O O O O Hf O O O Hf O O Hf O O Hf Hf Hf O O O Hf O Hf O O O O O Hf Hf Hf Hf O O O Hf Hf O O Hf O O O Hf Hf Hf O Hf O O O O P O B P O O O O B O O B O B O O B O O B O", "tags": "0011110000011011100100011010011000111010011111001101010011111000110111101221211111121212122121112112222112212112212122121212211112221222112122211111111111111111111111", "positions_angstrom": [[3.377, 3.662, 5.853], [4.443, 4.417, 6.837], [7.041, 6.461, 9.087], [4.32, 2.048, 11.552], [7.664, 6.944, 12.282], [1.601, 6.639, 11.92], [4.053, 10.207, 8.302], [3.452, 9.07, 7.299], [10.32, 10.194, 5.667], [0.429, 7.787, 6.95], [9.6, 4.135, 7.165], [3.465, 9.32, 12.024], [4.895, 0.14, 9.594], [0.727, 4.237, 5.21], [5.494, 4.963, 11.615], [4.328, 1.585, 9.99], [0.892, 7.99, 11.284], [1.226, 7.245, 8.299], [0.24, 4.218, 8.283], [4.206, 5.44, 12.507], [5.361, 7.169, 6.782], [0.87, 9.965, 8.122], [9.397, 2.346, 5.176], [8.344, 8.071, 11.343], [0.922, 1.241, 9.891], [4.699, 8.564, 6.395], [8.299, 1.912, 10.886], [9.644, 3.925, 5.578], [10.428, 0.563, 8.797], [1.864, 9.252, 11.612], [9.118, 10.428, 9.444], [4.219, 6.012, 6.714], [7.773, 5.666, 7.809], [6.551, 6.678, 5.79], [1.487, 2.294, 10.982], [4.626, 3.678, 10.934], [9.946, 3.669, 9.581], [0.819, 9.331, 6.622], [5.414, 1.653, 12.592], [2.749, 7.837, 8.137], [1.814, 3.294, 6.056], [8.105, 7.429, 9.836], [2.737, 1.924, 11.945], [3.79, 10.199, 13.28], [6.571, 4.585, 12.699], [3.198, 6.434, 11.726], [6.019, 4.172, 6.445], [0.948, 5.666, 8.395], [7.88, 0.374, 10.389], [6.512, 0.326, 9.503], [9.992, 1.498, 7.544], [9.892, 8.166, 11.819], [1.41, 1.772, 5.646], [3.476, 4.285, 9.782], [2.364, 9.515, 6.171], [7.235, 5.285, 6.3], [3.922, 7.779, 12.128], [2.096, 3.587, 10.167], [0.697, 7.806, 9.701], [9.368, 3.177, 11.032], [7.965, 5.415, 12.762], [4.112, 3.984, 8.362], [5.928, 7.349, 8.309], [10.37, 1.303, 5.962], [6.216, 5.582, 10.254], [0.191, 2.696, 11.857], [1.483, 3.366, 7.654], [7.754, 9.6, 11.42], [4.46, 9.693, 10.79], [8.866, 4.539, 11.726], [3.384, 5.852, 10.172], [8.346, 4.826, 5.183], [9.252, 9.744, 19.259], [3.707, 5.966, 21.864], [10.705, 0.715, 21.861], [9.137, 10.768, 16.057], [7.205, 8.494, 21.674], [8.844, 4.568, 19.554], [5.173, 6.859, 16.056], [3.85, 8.935, 19.55], [7.27, 7.188, 18.085], [1.911, 1.985, 20.04], [3.393, 8.344, 15.441], [10.706, 4.492, 23.25], [1.775, 9.457, 18.803], [8.954, 3.198, 23.621], [8.879, 1.966, 19.904], [1.956, 1.829, 22.144], [3.866, 2.014, 17.871], [5.455, 8.451, 23.63], [3.707, 4.491, 23.247], [7.107, 10.146, 18.007], [5.458, 1.828, 22.144], [2.05, 7.302, 20.144], [5.391, 7.368, 19.814], [8.322, 4.799, 16.535], [3.704, 3.24, 21.661], [8.733, 0.66, 17.89], [5.49, 2.492, 20.019], [1.96, 5.639, 23.681], [3.706, 0.713, 21.858], [8.956, 7.084, 22.161], [1.955, 3.198, 23.615], [0.319, 6.938, 18.344], [2.204, 6.026, 18.541], [8.956, 10.895, 23.678], [10.707, 5.968, 21.868], [7.143, 8.805, 19.478], [10.705, 9.748, 23.257], [2.244, 9.238, 16.73], [10.54, 4.342, 17.721], [5.456, 3.197, 23.616], [10.698, 3.244, 21.663], [8.991, 6.122, 18.273], [5.456, 5.638, 23.68], [0.26, 8.498, 19.629], [10.697, 8.495, 21.675], [8.953, 8.452, 23.636], [8.498, 5.511, 14.223], [7.205, 3.242, 21.662], [8.904, 8.72, 14.913], [8.955, 1.831, 22.147], [7.318, 3.248, 19.588], [5.458, 7.08, 22.158], [7.207, 4.49, 23.249], [3.522, 7.523, 18.012], [5.494, 9.849, 20.023], [1.794, 4.403, 19.626], [5.514, 10.726, 14.277], [3.706, 9.747, 23.253], [7.208, 5.967, 21.866], [1.957, 10.894, 23.675], [10.758, 3.091, 19.488], [5.455, 10.893, 23.676], [1.953, 8.452, 23.628], [8.958, 5.64, 23.682], [5.346, 6.382, 17.91], [3.606, 3.109, 19.458], [7.206, 9.746, 23.256], [4.027, 4.982, 18.677], [1.956, 7.081, 22.158], [7.207, 0.713, 21.861], [3.704, 8.491, 21.673], [8.928, 7.308, 20.031], [5.611, 8.798, 14.748], [7.162, 3.749, 16.713], [6.41, 3.406, 15.525], [1.098, 1.663, 16.786], [0.848, 4.323, 16.391], [3.97, 10.125, 17.753], [1.378, 2.896, 16.138], [0.483, 8.502, 16.132], [10.402, 4.677, 15.247], [9.807, 8.037, 15.68], [6.446, 4.46, 17.958], [4.812, 0.923, 15.958], [4.727, 7.999, 15.378], [7.526, 10.629, 14.328], [8.5, 10.054, 15.056], [10.737, 1.711, 17.883], [1.699, 0.594, 16.3], [9.159, 5.472, 15.411], [7.768, 2.56, 17.578], [1.996, 5.293, 16.568], [4.254, 0.874, 17.197], [9.427, 6.725, 16.109]]}, "run_times": ["melt and quench of 2 cells with the learned potential PET-MAD, 64 runs (166 atoms): 1,981 to 5,864 s each on 4 vCPUs (AMD EPYC, Intel Xeon).", "r²SCAN relaxation, 127 runs (166 atoms): 99 to 917 s each on 16 vCPUs (AMD EPYC, Intel Xeon).", "HSE06 single point, 4 runs (166 atoms): 399 to 1,049 s each on 16 vCPUs (AMD EPYC, Intel Xeon)."]}